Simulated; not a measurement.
{"formula": "C11H14O5", "space_group": "P2_1", "property": "effective masses", "method": {"name": "r²SCAN+rVV10 without spin–orbit coupling or phonons, as the bare bands' conductivity masses, averaged over each edge's carriers at 300 K", "program": "The DFT code and BoltzTraP2 26.3.1"}, "notes": ["A carrier's mass is the harmonic mean over directions.", "The distance to the next band is the least at one k-point, among the states within 0.1 eV of the edge.", "A density-of-states mass gives the effective density of states at 300 K, and can lie under the conductivity mass where a band isn't parabolic.", "Values are capped at 50 mₑ. A heavier mass is only rough, and the interpolation's noise can make it far too light.", "Coordinates of k are in the reciprocal axes of the conventional cell.", "The remaining notes are on the crystal's structure and ground state.", "In a crystal of molecules, the gap in r²SCAN+rVV10 was typically 35 to 45% narrower than by G₀W₀ in our tests."], "caution": "Some of these results are doubtful; see the notes after them.", "values": {"electron_mass_mₑ": 2.1, "electron_masses_by_direction_mₑ": {"along b": 1.2, "at 22° from the normal to the bc plane": 3.2, "at 5° from [10−1]": 4.2}, "electron_density_of_states_mass_mₑ": 2.1, "effective_density_of_conduction_states_at_300_K_per_cm3": 7.5e+19, "conduction_bottom_at": "zone-boundary point k = (0.5, 0, −0.5)", "distance_to_the_next_conduction_band_eV": 0.11, "hole_mass_mₑ": 13, "hole_masses_by_direction_mₑ": {"along b": 5.1, "normal to the ab plane": 36, "along a": "over 50"}, "hole_density_of_states_mass_mₑ": 9.8, "effective_density_of_valence_states_at_300_K_per_cm3": 7.7e+20, "valence_top_at": "zone-boundary point k = (0.5, 0, −0.5)", "distance_to_the_next_valence_band_eV": 0.05}, "structure": {"cell": {"a": 7.401, "b": 5.552, "c": 12.614, "beta": 100.74}, "sites": [["C", "2a", 0.1277, 0, 0.2279], ["C", "2a", 0.1544, 0.9768, 0.1221], ["C", "2a", 0.1667, 0.2236, 0.4057], ["C", "2a", 0.1886, 0.2022, 0.2897], ["C", "2a", 0.2259, 0.9384, 0.9138], ["C", "2a", 0.2471, 0.1578, 0.0769], ["C", "2a", 0.2766, 0.3849, 0.2424], ["C", "2a", 0.3007, 0.1295, 0.5978], ["C", "2a", 0.3075, 0.0675, 0.4812], ["C", "2a", 0.3065, 0.3635, 0.1375], ["C", "2a", 0.371, 0.4199, 0.7347], ["H", "2a", 0.1008, 0.7498, 0.6174], ["H", "2a", 0.0594, 0.8561, 0.2632], ["H", "2a", 0.0768, 0.9156, 0.9029], ["H", "2a", 0.1047, 0.8174, 0.0766], ["H", "2a", 0.1535, 0.7838, 0.4744], ["H", "2a", 0.1896, 0.4111, 0.4314], ["H", "2a", 0.2644, 0.9659, 0.8358], ["H", "2a", 0.2325, 0.4139, 0.752], ["H", "2a", 0.2943, 0.7777, 0.9526], ["H", "2a", 0.3212, 0.5462, 0.2887], ["H", "2a", 0.3762, 0.5034, 0.1006], ["H", "2a", 0.4239, 0.6026, 0.7397], ["H", "2a", 0.4458, 0.1097, 0.4679], ["H", "2a", 0.4612, 0.3025, 0.7902], ["O", "2a", -0.0081, 0.1413, 0.4229], ["O", "2a", 0.2399, -0.0024, 0.66], ["O", "2a", 0.2762, 0.821, 0.4616], ["O", "2a", 0.2844, 0.1492, 0.9757], ["O", "2a", 0.3697, 0.3449, 0.6249]], "relaxed_in": "r²SCAN+rVV10", "starting_structure": "a measured one from the Crystallography Open Database"}, "ground_state": {"method": "r²SCAN+rVV10", "program": "dft", "energy_above_hull_meV_per_atom": 210, "magnetic_order": "none"}, "notes_on_the_results": {"notes": ["Holes, whose edge lies at the zone-boundary point k = (0.5, 0, −0.5): 5.14 mₑ along b, 36.0 normal to the ab plane and 300 along a, with a harmonic mean of 13.3. Their density-of-states mass, with all bands and valleys, is 9.79 mₑ. At the edge's own wavevector, the next band lies 0.13 eV lower. Among the states within 0.1 eV of the edge, that vertical distance falls to about 0.05 eV.", "The remaining notes are on the crystal's structure and ground state.", "Its volume ends 8% smaller than in the measured structure from which it began. The calculation leaves out thermal and zero-point expansion."], "on_the_method": {"known_error": "We have no test on crystals of molecules or on bands as narrow as its holes', whose masses depend strongly on the functional, and whose real carriers often hop as small polarons."}}, "run_times": {"this_property": ["r²SCAN+rVV10 single point with band energies, 6 runs (60 atoms, 18 k-points): from 12 s (bands at 35 k-points) to 1.9 min (bands at 320 k-points) on 16 vCPUs, summing to 5.1 min.", "BoltzTraP2, band interpolation and Boltzmann transport (60 atoms, 5 bands, 304 irreducible k-points): 3 s on 4 vCPUs (AMD EPYC).", "Together these used 81 vCPU-minutes."]}}